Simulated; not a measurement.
{"formula": "Ca3PdAg8", "space_group": "R3m", "property": "Bader charges", "method": {"name": "r²SCAN, with Bader's analysis of the density", "program": "our DFT code", "known_error": "In our tests on over 100 crystals, our DFT code's and VASP's mean charges of an element differed by 0.01 e in the median, and by about 0.3 e at most, in perchlorates, where our DFT code's match a calculation with all the electrons."}, "notes": ["Sites are numbered by element in the order of the structure's list, and are given only where an element's atoms differ by 0.05 e or more.", "A Bader charge is not an oxidation state: in a salt it's usually smaller, and in an alloy it also counts how the atoms share the space.", "Our own script averages the atoms' charges, and gives any maximum of the density on a bond between two like atoms of a non-metal or metalloid to those atoms.", "Electrons between the atoms, as in an electride, count as an atom's unless the density has a maximum there."], "values": {"mean_charges_e": {"Ca": 1.38, "Pd": -0.6, "Ag": -0.44}, "charges_of_unlike_sites_e": {"Ag1": -0.24, "Ag2": -0.62, "Ag3": -0.46, "Ag4": -0.43}, "mean_basin_volumes_Å3": {"Ca": 14.7, "Pd": 25.0, "Ag": 22.3}}, "structure": {"cell": {"a": 5.576, "c": 27.583}, "sites": [["Ca", "3a", 0, 0, 0], ["Ca", "3a", 0, 0, 0.1311], ["Ca", "3a", 0, 0, 0.5236], ["Pd", "3a", 0, 0, 0.6393], ["Ag", "3a", 0, 0, 0.32], ["Ag", "3a", 0, 0, 0.8202], ["Ag", "9b", 0.1673, 0.8327, 0.4022], ["Ag", "9b", 0.1677, 0.8323, 0.9046]], "relaxed_in": "r²SCAN", "starting_structure": "a calculated one from the Alexandria database"}, "ground_state": {"method": "r²SCAN", "program": "our DFT code", "energy_above_hull_meV_per_atom": 70, "magnetic_order": "none"}, "run_times": {"this_property": ["Our DFT code, r²SCAN single point with Bader charges (12 atoms, 392 k-points): 2.2 min on 4 vCPUs (Intel Xeon)."]}}